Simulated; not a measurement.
{"material": "LaSe on 6H-SiC(000-1)", "family": "contacts to silicon carbide", "design": {"semiconductor": "6H-SiC", "face": "(000-1)", "contact": "LaSe"}, "name": "LaSe on 6H-SiC(000-1)", "semiconductor": "6H-SiC", "semiconductor_face": "(000-1)", "contact": "LaSe", "contact_structure": "relaxed from COD 1539378", "contact_space_group": "Fm-3m", "spin": "none, so any magnetic order is left out", "terminating_element": null, "segregated_element": null, "method": "Periodic cells of alternating semiconductor and contact, each with two interfaces and its own orientation of the contact, which takes the strain. The learned potential PET-MAD chose each cell's endings and arrangement. Our DFT code then relaxed all but the semiconductor's middle in r²SCAN (PAW, 480 eV). A barrier joins r²SCAN's Fermi level to the bulk's HSE06 band edges through the electrostatic potential in that middle, with spin–orbit coupling in the valence edge. It is the named face's, and the interface energy is the mean of that face's and the opposite one's. The interface energy is against the bulk semiconductor and the strained contact, whose strain energy is the learned potential's, at the chemical potentials given, which are in the middle of any range that is left free, and against the pure element for any added atoms. That with no reservoir has each cell at the potentials that favour it least, of those that the two crystals allow. A relaxation has settled once its forces are under 0.12 eV/Å and the next step promises under 0.03 eV, or once they are under 0.35 eV/Å and two steps have gained under 0.03 eV.", "check_against_measurements": {"summary": "This method failed its comparison with measurements on such contacts. Against 8 published barriers of cleanly laid or reacted contacts on bare 6H-SiC, it was 0.39 eV off (root mean square), and 0.18 eV too high on average. Seven more, on oxygen-covered 3C-SiC, were 0.71 eV too low. Over all 15, the difference between two contacts was 0.51 eV off, which is worse than the 0.41 eV of predicting none, and had the right sign in only 12 of 23 pairs that differ by 0.2 eV or more. Most compounds, and interface energies, are unchecked. The calculated gaps are 0.11 to 0.14 eV under the measured ones in Hara's thesis (Kyoto University). So these values are this method's, and aren't known to be a real contact's.", "properties": {}}, "notes": ["with one cell, the barrier is that of the arrangement found, and another search could give a different one", "on this polar face the barrier is rough, as the potential's slope in the semiconductor's middle is followed in a straight line to the face", "every interface is clean and at 0 K; the search lets the outer 3 to 4 Å of each crystal mix, which for a reactive metal can take up most or all of the contact, as that may be only 11 Å thick", "the search is short and can miss the lowest arrangement, and the barriers have no image lowering or band bending", "the k-mesh is shifted to leave out the zone's centre, so states at a band's very edge aren't sampled; a negative barrier means that the Fermi level lies in the band, and its size is rough", "VASP supplied the band edges' small steps from the k-mesh to the true extrema, and the spin–orbit shift", "the search could add or remove outer atoms, so the element that meets the contact needn't be the one that usually ends this face"], "caution": "Some of these results are doubtful; see the notes after them.", "electron_barrier_eV": 2.7, "hole_barrier_eV": 0.21, "hse06_band_gap_eV": 2.91, "interface_energy_J_per_m2": 2.16, "interface_energy_with_no_reservoir_J_per_m2": 2.16, "values_are": "means over the cells", "cells_without_a_result": 0, "barrier_standard_error_eV": 0.27, "barrier_standard_error_is": "from the 0.27 eV by which such a contact's cells usually scatter", "chemical_potentials_against_the_elements_eV": {"Si": -0.36, "C": -0.36, "La": -2.26, "Se": -2.26}, "cells": [{"contact_face": "(111)", "contact_strains_percent": [-5.7, -5.7], "area_angstrom2": 57.4, "formula": "C63La14Se14Si63", "electron_barrier_eV": 2.7, "hole_barrier_eV": 0.21, "interface_energy_J_per_m2": 2.16, "rough_electron_barrier_at_the_opposite_face_eV": 1.33, "k_mesh": [4, 4, 1], "largest_force_eV_per_angstrom": 0.11, "relaxation_settled": true, "thickest_mixed_layer_angstrom": 0.0, "contact_atoms": 28, "contact_atoms_over_3.6_angstrom_from_the_semiconductors": 20, "structure_from_the_learned_potential": {"lattice_angstrom": [[6.153, 5.329, 0.0], [-7.692, 2.664, 0.0], [0.075, 1.589, 37.53]], "species": ["Se", "Se", "Se", "Se", "La", "La", "La", "Se", "Se", "Si", "Si", "Si", "Si", "Si", "Si", "Si", "C", "C", "C", "C", "C", "C", "C", "Si", "Si", "Si", "Si", "Si", "Si", "Si", "C", "C", "C", "C", "C", "C", "C", "Si", "Si", "Si", "Si", "Si", "Si", "Si", "C", "C", "C", "C", "C", "C", "C", "Si", "Si", "Si", "Si", "Si", "Si", "Si", "C", "C", "C", "C", "C", "C", "C", "Si", "Si", "Si", "Si", "Si", "Si", "Si", "C", "C", "C", "C", "C", "C", "C", "Si", "Si", "Si", "Si", "Si", "Si", "Si", "C", "C", "C", "C", "C", "C", "C", "Si", "Si", "Si", "Si", "Si", "Si", "Si", "C", "C", "C", "C", "C", "C", "C", "Si", "Si", "Si", "Si", "Si", "Si", "Si", "C", "C", "C", "C", "C", "C", "C", "Si", "Si", "Si", "Si", "Si", "Si", "Si", "C", "C", "C", "C", "C", "C", "C", "La", "La", "La", "Se", "Se", "Se", "Se", "La", "La", "La", "La", "Se", "Se", "Se", "Se", "La", "La", "La", "La"], "cartesian_positions_angstrom": [[-1.705, 2.064, -15.631], [-2.295, 5.995, -15.697], [1.455, 4.463, -15.393], [-5.595, 3.356, -15.295], [0.166, 6.282, -13.393], [-3.414, 4.462, -13.462], [0.07, 2.258, -13.266], [5.058, 4.544, -12.655], [-3.112, 1.729, -12.614], [1.504, 4.444, -10.465], [-1.496, 4.434, -10.486], [-4.664, 4.457, -10.47], [0.013, 7.122, -10.393], [4.659, 4.443, -10.346], [-3.096, 1.775, -10.315], [-0.002, 1.768, -10.331], [-3.082, 3.576, -9.825], [3.078, 3.579, -9.827], [1.537, 6.207, -9.747], [-1.52, 6.198, -9.756], [-1.559, 0.88, -9.734], [-0.002, 3.553, -9.747], [-6.148, 3.557, -9.726], [-3.078, 3.569, -7.901], [3.071, 3.559, -7.902], [1.536, 6.209, -7.862], [-1.531, 6.21, -7.872], [-0.001, 3.557, -7.868], [-6.147, 3.554, -7.86], [-1.541, 0.886, -7.846], [-3.083, 5.334, -7.264], [-4.603, 2.664, -7.256], [-1.543, 2.671, -7.255], [1.542, 2.671, -7.257], [3.074, 5.322, -7.242], [-1.536, 7.99, -7.246], [-0.001, 5.329, -7.238], [-4.61, 2.666, -5.356], [-3.08, 5.33, -5.359], [-1.54, 2.668, -5.354], [0.001, 5.33, -5.346], [0.002, -0.001, -5.35], [1.541, 2.667, -5.356], [3.076, 5.325, -5.349], [-6.151, 3.553, -4.725], [3.077, 3.551, -4.72], [-3.076, 3.555, -4.723], [-1.54, 6.216, -4.722], [-1.538, 0.889, -4.723], [0.001, 3.552, -4.722], [1.54, 6.218, -4.72], [-6.153, 3.553, -2.831], [3.077, 3.553, -2.831], [-3.077, 3.553, -2.831], [-1.538, 6.217, -2.831], [-1.538, 0.888, -2.831], [0.0, 3.553, -2.831], [1.538, 6.217, -2.831], [0.0, 1.776, -2.204], [1.538, 4.441, -2.204], [-4.615, 4.441, -2.204], [4.615, 4.441, -2.204], [-3.077, 1.776, -2.204], [-1.538, 4.441, -2.204], [0.0, 7.105, -2.204], [0.0, 1.776, -0.317], [1.538, 4.441, -0.317], [-4.615, 4.441, -0.317], [4.615, 4.441, -0.317], [-3.077, 1.776, -0.317], [-1.538, 4.441, -0.317], [0.0, 7.105, -0.317], [-4.615, 2.664, 0.307], [-3.077, 5.329, 0.307], [-1.538, 2.664, 0.307], [0.0, 5.329, 0.307], [0.0, 0.0, 0.307], [1.538, 2.664, 0.307], [3.077, 5.329, 0.307], [-4.615, 2.664, 2.2], [-3.077, 5.329, 2.2], [-1.538, 2.664, 2.2], [0.0, 5.329, 2.2], [0.0, 0.0, 2.2], [1.538, 2.664, 2.2], [3.077, 5.329, 2.2], [0.0, 1.776, 2.831], [1.538, 4.441, 2.831], [-4.615, 4.441, 2.831], [4.615, 4.441, 2.831], [-3.077, 1.776, 2.831], [-1.538, 4.441, 2.831], [0.0, 7.105, 2.831], [0.0, 1.774, 4.725], [1.544, 4.442, 4.728], [-4.614, 4.443, 4.726], [4.618, 4.436, 4.726], [-3.082, 1.778, 4.728], [-1.543, 4.437, 4.726], [-0.0, 7.097, 4.728], [-6.149, 3.546, 5.337], [3.083, 3.555, 5.354], [-3.084, 3.553, 5.355], [-1.537, 6.207, 5.354], [-1.545, 0.885, 5.337], [0.002, 3.556, 5.338], [1.538, 6.215, 5.358], [-6.144, 3.536, 7.228], [0.005, 3.564, 7.229], [-1.555, 0.882, 7.228], [1.538, 6.214, 7.266], [-1.543, 6.196, 7.263], [3.094, 3.554, 7.264], [-3.09, 3.562, 7.265], [1.537, 2.655, 7.8], [-0.004, -0.001, 7.8], [-1.535, 2.662, 7.802], [0.012, 5.33, 7.889], [3.066, 5.334, 7.89], [-4.618, 2.647, 7.89], [-3.077, 5.325, 7.897], [1.543, 2.618, 9.673], [-0.04, 0.014, 9.672], [-1.504, 2.688, 9.676], [-0.023, 5.339, 9.834], [3.077, 5.3, 9.834], [-4.595, 2.675, 9.835], [-3.077, 5.325, 9.892], [-0.005, 3.529, 10.35], [-1.516, 0.891, 10.352], [-6.171, 3.566, 10.353], [-1.54, 6.265, 10.389], [3.032, 3.523, 10.39], [-3.033, 3.524, 10.39], [1.537, 6.214, 10.59], [-0.557, 7.489, 12.307], [-2.485, 2.048, 12.304], [1.48, 3.77, 12.302], [-0.018, 1.782, 14.282], [3.209, 4.615, 14.547], [-4.059, 3.174, 14.535], [-0.733, 5.587, 14.56], [5.413, 4.892, 16.418], [1.521, 6.238, 16.416], [2.269, 2.282, 16.384], [-1.593, 3.51, 16.402], [-6.151, 2.724, 18.26], [-2.336, 1.33, 18.298], [-3.104, 5.311, 18.264], [0.741, 4.012, 18.231], [3.043, 4.433, 20.126], [-0.746, 5.786, 20.076], [-0.015, 1.832, 20.119], [-3.912, 3.097, 20.197]]}, "structure_relaxed_in_r2scan": {"lattice_angstrom": [[6.153, 5.329, 0.0], [-7.692, 2.664, 0.0], [-0.08, 1.836, 37.591]], "species": ["Se", "Se", "Se", "Se", "La", "La", "La", "Se", "Se", "Si", "Si", "Si", "Si", "Si", "Si", "Si", "C", "C", "C", "C", "C", "C", "C", "Si", "Si", "Si", "Si", "Si", "Si", "Si", "C", "C", "C", "C", "C", "C", "C", "Si", "Si", "Si", "Si", "Si", "Si", "Si", "C", "C", "C", "C", "C", "C", "C", "Si", "Si", "Si", "Si", "Si", "Si", "Si", "C", "C", "C", "C", "C", "C", "C", "Si", "Si", "Si", "Si", "Si", "Si", "Si", "C", "C", "C", "C", "C", "C", "C", "Si", "Si", "Si", "Si", "Si", "Si", "Si", "C", "C", "C", "C", "C", "C", "C", "Si", "Si", "Si", "Si", "Si", "Si", "Si", "C", "C", "C", "C", "C", "C", "C", "Si", "Si", "Si", "Si", "Si", "Si", "Si", "C", "C", "C", "C", "C", "C", "C", "Si", "Si", "Si", "Si", "Si", "Si", "Si", "C", "C", "C", "C", "C", "C", "C", "La", "La", "La", "Se", "Se", "Se", "Se", "La", "La", "La", "La", "Se", "Se", "Se", "Se", "La", "La", "La", "La"], "cartesian_positions_angstrom": [[-1.476, 1.775, -15.671], [-2.116, 5.728, -15.625], [1.612, 4.306, -15.389], [-5.367, 3.115, -15.262], [0.362, 6.061, -13.151], [-3.307, 4.485, -13.188], [0.28, 2.044, -13.291], [5.284, 4.579, -12.609], [-2.974, 1.682, -12.638], [1.504, 4.42, -10.511], [-1.486, 4.453, -10.473], [-4.72, 4.459, -10.491], [-0.01, 7.156, -10.33], [4.66, 4.464, -10.309], [-3.085, 1.781, -10.331], [-0.03, 1.808, -10.36], [-3.096, 3.586, -9.857], [3.081, 3.582, -9.832], [1.53, 6.215, -9.793], [-1.527, 6.216, -9.725], [-1.562, 0.9, -9.726], [-0.0, 3.577, -9.727], [-6.191, 3.577, -9.72], [-3.087, 3.58, -7.913], [3.069, 3.568, -7.904], [1.528, 6.214, -7.874], [-1.536, 6.217, -7.847], [-0.004, 3.567, -7.861], [-6.167, 3.561, -7.849], [-1.55, 0.899, -7.843], [-3.09, 5.338, -7.264], [-4.614, 2.671, -7.27], [-1.554, 2.683, -7.259], [1.539, 2.679, -7.255], [3.066, 5.333, -7.247], [-1.549, 8.0, -7.235], [-0.0, 5.339, -7.235], [-4.614, 2.668, -5.359], [-3.085, 5.332, -5.357], [-1.547, 2.674, -5.355], [-0.0, 5.334, -5.342], [-0.006, 0.004, -5.343], [1.539, 2.672, -5.352], [3.07, 5.33, -5.35], [-6.154, 3.556, -4.73], [3.074, 3.556, -4.724], [-3.082, 3.558, -4.726], [-1.544, 6.219, -4.725], [-1.544, 0.896, -4.726], [-0.003, 3.555, -4.726], [1.537, 6.223, -4.723], [-6.153, 3.553, -2.831], [3.077, 3.553, -2.831], [-3.077, 3.553, -2.831], [-1.538, 6.217, -2.831], [-1.538, 0.888, -2.831], [0.0, 3.553, -2.831], [1.538, 6.217, -2.831], [0.0, 1.776, -2.204], [1.538, 4.441, -2.204], [-4.615, 4.441, -2.204], [4.615, 4.441, -2.204], [-3.077, 1.776, -2.204], [-1.538, 4.441, -2.204], [0.0, 7.105, -2.204], [0.0, 1.776, -0.317], [1.538, 4.441, -0.317], [-4.615, 4.441, -0.317], [4.615, 4.441, -0.317], [-3.077, 1.776, -0.317], [-1.538, 4.441, -0.317], [0.0, 7.105, -0.317], [-4.615, 2.664, 0.307], [-3.077, 5.329, 0.307], [-1.538, 2.664, 0.307], [0.0, 5.329, 0.307], [0.0, 0.0, 0.307], [1.538, 2.664, 0.307], [3.077, 5.329, 0.307], [-4.615, 2.664, 2.2], [-3.077, 5.329, 2.2], [-1.538, 2.664, 2.2], [0.0, 5.329, 2.2], [0.0, 0.0, 2.2], [1.538, 2.664, 2.2], [3.077, 5.329, 2.2], [0.0, 1.776, 2.831], [1.538, 4.441, 2.831], [-4.615, 4.441, 2.831], [4.615, 4.441, 2.831], [-3.077, 1.776, 2.831], [-1.538, 4.441, 2.831], [0.0, 7.105, 2.831], [-0.001, 1.776, 4.724], [1.543, 4.442, 4.726], [-4.614, 4.443, 4.724], [4.617, 4.436, 4.724], [-3.081, 1.778, 4.726], [-1.543, 4.44, 4.724], [-0.001, 7.1, 4.726], [-6.15, 3.548, 5.336], [3.081, 3.556, 5.35], [-3.084, 3.554, 5.351], [-1.538, 6.21, 5.351], [-1.544, 0.884, 5.335], [-0.0, 3.557, 5.335], [1.538, 6.216, 5.351], [-6.148, 3.54, 7.224], [0.005, 3.562, 7.223], [-1.552, 0.885, 7.223], [1.537, 6.215, 7.252], [-1.546, 6.2, 7.256], [3.092, 3.553, 7.255], [-3.088, 3.564, 7.255], [1.536, 2.66, 7.806], [-0.003, -0.0, 7.808], [-1.537, 2.663, 7.804], [0.012, 5.331, 7.882], [3.065, 5.336, 7.881], [-4.619, 2.649, 7.882], [-3.078, 5.327, 7.899], [1.539, 2.614, 9.673], [-0.044, 0.02, 9.676], [-1.5, 2.689, 9.669], [-0.029, 5.329, 9.811], [3.087, 5.305, 9.811], [-4.6, 2.684, 9.812], [-3.077, 5.328, 9.876], [-0.01, 3.526, 10.36], [-1.518, 0.893, 10.356], [-6.171, 3.567, 10.359], [-1.54, 6.257, 10.39], [3.039, 3.529, 10.386], [-3.04, 3.531, 10.385], [1.537, 6.214, 10.597], [-0.483, 7.42, 12.241], [-2.522, 2.059, 12.247], [1.512, 3.857, 12.236], [-0.003, 1.782, 14.44], [3.171, 4.56, 14.685], [-3.985, 3.137, 14.684], [-0.757, 5.662, 14.718], [5.439, 4.916, 16.477], [1.556, 6.235, 16.493], [2.298, 2.285, 16.43], [-1.552, 3.499, 16.472], [-6.129, 2.712, 18.34], [-2.313, 1.328, 18.406], [-3.082, 5.324, 18.345], [0.775, 4.006, 18.334], [3.067, 4.423, 20.261], [-0.736, 5.785, 20.174], [0.014, 1.812, 20.217], [-3.904, 3.11, 20.298]]}}], "notes_on_the_results": {"notes": ["at hole barriers under 0.48 eV the Fermi level is inside r²SCAN's own valence band, whose holes may hold the barrier up"]}, "run_times": ["structure search with the learned potential PET-MAD, 2 runs (154 to 199 atoms): 788 to 866 s each on 16 vCPUs (AMD EPYC).", "r²SCAN relaxation in our DFT code (154 atoms): 352 s on 16 vCPUs (Intel Xeon).", "r²SCAN single point in our DFT code (154 atoms): 594 s on 16 vCPUs (Intel Xeon)."]}